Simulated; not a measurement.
{"material": "amorphous SiO₂/largely crystalline HfO₂ with an oxide layer of Ce, at 3.6×10¹⁴ cations/cm²", "family": "thinner and thicker dipole layers between amorphous silica and largely crystalline hafnia", "design": {"dopant": "Ce", "codopant": null, "share": 50, "cations": 4}, "added_cations_1e14_per_cm2": {"Ce": 3.63}, "method": "Learned potentials made this structure. NEP89 quenched the two films, and PET-MAD relaxed them, and then, with every mass set to 25 u, melted the middle of the stack at 5000 K, held it at 3200 K for 4.5 ps, cooled it to 1400 K in 9 ps and then to 100 K, and relaxed it. r²SCAN at 500 eV (PAW, Γ point, dipole correction) then relaxed it for up to 12 steps, towards 0.12 eV/Å. Atoms tagged 0 stayed where the potentials put them, and those tagged 2 moved as one body. The undoped stacks' and crystalline oxides' values were calculated beforehand in the DFT code, with the same PAW files. A threshold shift is the vacuum step of a blank, which is the same stack with a layer of HfO₂, less this stack's. The blank's layer has as many cations as this one. What HSE06 adds to the blank is taken from a blank with eight. No cell was tested for whether bonds still join the silica to the hafnia.", "check_against_measurements": "At this dose the method failed its check. With La, Al and Y, mean shifts from the blank were 0.165 V off, where predicting no shift gives 0.166, though the three came out in the measured order. From the stack with no layer, which wasn't the check's zero, they were 0.05 V off. The measured values were interpolated or scaled from other doses, and the other elements and quantities are unchecked at this one. No measured shift was compared for Ce.", "limits": "There is no silicon channel, gate metal or fixed charge, and the layer was put at the interface by hand. The potentials have no explicit long-range electrostatics. PET-MAD's energies favour large dipoles more than r²SCAN's do, so it probably exaggerates differences between layers. The slab's free faces can set its gap. The melt's height is fixed by an assumed volume for each oxide, which the added thickness mostly repeats.", "note": "This is one small glass. Its step scatters from glass to glass by 0.6 to 1.2 V, depending on the layer, so only the mean of many is a prediction. A state's shares are as the DFT code divides it among the atoms, and another division would give other shares.", "zero_of_the_shifts": "The blank only adds HfO₂ to HfO₂, which should shift nothing, yet its vacuum step lies 0.21 ± 0.05 V from that of the stack with no layer, for an unknown cause. So the zero of these shifts is unsure by about that much, and those from the blank were mostly more negative than the measured ones.", "threshold_shift_of_all_cells_V": {"mean": -0.343, "standard_error": 0.061, "cells": 125, "mean_from_the_stack_with_no_layer": -0.133}, "r2SCAN": {"vacuum_step_hafnia_less_silica_eV": -0.858, "slab_gap_eV": 1.271, "highest_filled_state_shares": {"Si": 0.0, "O": 0.95, "Hf": 0.05, "Ce": 0.01}, "lowest_empty_state_shares": {"Si": 0.0, "O": 0.05, "Hf": 0.0, "Ce": 0.94}, "threshold_shift_V": -0.324, "largest_force_left_eV_per_angstrom": 0.303, "dopants": {"Ce": {"effective_coordination_number": 4.7, "oxygen_bond_angstrom": 2.208, "share_of_its_oxygens_on_Si": 0.44, "share_of_its_oxygens_on_Hf": 0.62}}, "Si_O_Si_bridges": 42, "oxygens_on_one_Si": 12, "O_O_bonds": 0}, "structure_from_the_learned_potentials": {"cell_angstrom": [10.5, 10.5, 28.0], "elements": "Si Si O O O Si O Si Si O O Si O O Si O O O O O O Si O O Si Si Si Si O O O Si O O O O Si O Si O O O O O Si O O O Si O O Si O Si O O Si O O O Si O Si O O O O O Si O Si O O O O Hf O Hf O Hf O O Hf O Hf Hf O O Hf O O O Hf O Hf O Hf O O O Hf O Hf O Hf Hf O Hf O O O O O O O O O O O O Hf O O O O Hf Hf O O Hf O O O Hf Hf Hf O Hf O O Hf O O O O O O O Ce Ce Ce O O O Ce O", "tags": "011011000100011110110110101111011001110111111100100100111010000011000100212111112222122221121212211111221112212111212121221212121222212221112211111111111111", "positions_angstrom": [[5.265, 9.789, 6.206], [7.462, 5.816, 9.283], [8.376, 7.102, 18.996], [4.364, 3.748, 6.611], [8.63, 5.464, 10.371], [2.117, 5.987, 11.936], [2.082, 4.79, 7.262], [4.171, 7.804, 8.22], [0.012, 1.104, 6.933], [5.426, 10.447, 10.556], [4.382, 6.175, 7.939], [0.307, 8.926, 5.942], [2.952, 1.602, 7.416], [9.515, 1.387, 12.958], [9.906, 9.468, 10.892], [2.102, 7.385, 12.829], [8.238, 4.32, 15.02], [5.263, 8.869, 7.584], [9.857, 3.274, 11.056], [9.822, 0.581, 10.578], [6.665, 4.502, 8.732], [3.918, 9.839, 10.455], [1.797, 2.924, 9.172], [0.81, 10.486, 6.045], [8.538, 0.096, 13.071], [8.231, 9.89, 6.179], [1.992, 9.038, 12.63], [9.361, 9.229, 15.755], [3.392, 6.088, 10.897], [1.383, 1.836, 11.836], [0.596, 0.721, 8.431], [9.551, 4.8, 15.859], [2.383, 4.764, 12.996], [3.448, 6.298, 5.57], [4.139, 8.991, 5.28], [8.09, 8.654, 16.563], [6.064, 1.108, 11.503], [6.801, 2.277, 10.616], [2.056, 1.378, 8.749], [3.378, 9.566, 11.947], [9.413, 8.453, 9.726], [10.385, 8.132, 15.219], [6.178, 6.537, 10.055], [10.353, 10.381, 16.479], [10.081, 4.714, 10.34], [4.835, 1.747, 12.323], [1.498, 8.148, 5.151], [10.365, 4.466, 8.738], [10.293, 1.804, 11.575], [6.758, 9.815, 5.52], [2.825, 8.132, 7.361], [5.99, 3.335, 9.656], [8.307, 6.558, 8.031], [2.994, 7.885, 5.754], [3.955, 8.398, 9.701], [2.928, 0.43, 9.732], [5.018, 5.806, 11.037], [8.932, 0.849, 6.57], [0.891, 9.149, 11.424], [9.318, 9.075, 5.252], [3.603, 5.219, 6.831], [0.397, 2.699, 6.823], [4.455, 2.186, 7.218], [5.073, 0.924, 6.381], [5.035, 4.182, 10.68], [0.755, 5.61, 11.068], [5.297, 2.321, 8.617], [10.45, 8.149, 7.36], [1.056, 3.74, 7.931], [5.432, 6.157, 12.533], [9.045, 8.014, 8.19], [8.076, 9.159, 7.612], [1.971, 5.681, 22.79], [1.352, 1.511, 17.76], [8.966, 5.681, 22.786], [1.324, 7.335, 16.397], [4.854, 4.347, 14.622], [7.102, 8.674, 18.396], [8.928, 9.305, 12.182], [7.196, 1.68, 18.858], [8.96, 2.872, 22.846], [1.965, 0.431, 22.796], [0.218, 1.723, 22.424], [0.222, 0.469, 20.84], [1.888, 0.384, 15.846], [8.973, 9.56, 21.326], [8.971, 0.432, 22.797], [0.217, 3.196, 21.037], [3.719, 6.971, 22.422], [8.509, 10.115, 14.618], [5.508, 4.541, 19.26], [5.468, 8.121, 22.849], [7.288, 5.385, 18.505], [5.464, 0.431, 22.782], [3.432, 2.22, 18.537], [7.226, 0.464, 20.84], [1.969, 4.309, 21.318], [9.18, 4.477, 19.241], [0.353, 5.523, 15.136], [1.985, 9.801, 19.2], [6.47, 3.673, 15.73], [7.071, 0.262, 17.568], [8.964, 4.306, 21.32], [7.204, 5.717, 20.84], [0.138, 3.133, 18.44], [4.356, 5.756, 18.149], [3.66, 3.816, 17.312], [5.462, 4.311, 21.322], [1.971, 2.873, 22.846], [2.444, 9.033, 16.408], [1.969, 8.123, 22.848], [1.939, 3.529, 19.283], [3.614, 0.654, 17.098], [5.429, 9.525, 19.277], [7.223, 8.442, 21.037], [7.265, 3.33, 17.631], [5.464, 5.679, 22.8], [8.858, 9.611, 19.246], [3.706, 0.462, 20.834], [5.347, 8.758, 16.887], [5.469, 9.552, 21.319], [5.461, 2.871, 22.846], [1.118, 5.609, 17.667], [3.72, 8.438, 21.029], [6.11, 1.768, 15.318], [3.714, 1.722, 22.416], [3.731, 9.201, 18.176], [3.716, 3.185, 21.021], [9.39, 1.657, 18.826], [7.218, 6.97, 22.424], [0.222, 8.442, 21.027], [0.223, 5.718, 20.835], [7.211, 3.191, 21.027], [0.108, 10.358, 18.604], [0.221, 6.975, 22.418], [1.97, 9.559, 21.32], [3.723, 5.714, 20.838], [10.219, 6.45, 18.846], [5.56, 8.526, 14.246], [3.147, 7.317, 18.292], [7.214, 1.725, 22.418], [8.974, 8.121, 22.849], [2.346, 2.158, 14.857], [0.302, 8.16, 17.985], [7.038, 0.52, 12.651], [5.935, 6.963, 18.668], [1.784, 9.947, 13.956], [8.991, 5.729, 17.075], [2.195, 4.287, 15.659], [3.079, 2.665, 12.791], [6.126, 10.218, 15.58], [3.073, 6.26, 15.793], [5.938, 5.479, 16.722], [10.38, 3.483, 16.474], [5.052, 6.602, 14.584], [5.263, 1.91, 19.065]]}, "structure_after_r2SCAN": {"cell_angstrom": [10.5, 10.5, 28.0], "elements": "Si Si O O O Si O Si Si O O Si O O Si O O O O O O Si O O Si Si Si Si O O O Si O O O O Si O Si O O O O O Si O O O Si O O Si O Si O O Si O O O Si O Si O O O O O Si O Si O O O O Hf O Hf O Hf O O Hf O Hf Hf O O Hf O O O Hf O Hf O Hf O O O Hf O Hf O Hf Hf O Hf O O O O O O O O O O O O Hf O O O O Hf Hf O O Hf O O O Hf Hf Hf O Hf O O Hf O O O O O O O Ce Ce Ce O O O Ce O", "tags": "011011000100011110110110101111011001110111111100100100111010000011000100212111112222122221121212211111221112212111212121221212121222212221112211111111111111", "positions_angstrom": [[5.265, 9.789, 6.206], [7.445, 5.819, 9.291], [7.491, 6.741, 18.846], [4.364, 3.748, 6.611], [8.595, 5.423, 10.374], [2.061, 5.914, 11.852], [2.082, 4.79, 7.262], [4.171, 7.804, 8.22], [0.012, 1.104, 6.933], [5.369, 10.398, 10.506], [4.382, 6.175, 7.939], [0.307, 8.926, 5.942], [2.952, 1.602, 7.416], [9.312, 1.316, 12.99], [9.849, 9.447, 10.901], [2.097, 7.292, 12.819], [7.335, 3.687, 14.95], [5.263, 8.869, 7.584], [9.825, 3.229, 11.073], [9.889, 0.563, 10.629], [6.665, 4.502, 8.732], [3.848, 9.819, 10.461], [1.797, 2.923, 9.17], [0.81, 10.486, 6.045], [8.287, 0.047, 13.027], [8.231, 9.89, 6.179], [1.914, 8.951, 12.63], [8.755, 8.895, 15.635], [3.341, 6.081, 10.833], [1.29, 1.86, 12.084], [0.596, 0.721, 8.431], [8.598, 4.316, 15.752], [2.349, 4.75, 12.945], [3.448, 6.298, 5.57], [4.139, 8.991, 5.28], [7.406, 8.367, 16.363], [5.922, 1.134, 11.41], [6.777, 2.275, 10.603], [2.056, 1.378, 8.749], [3.282, 9.551, 11.956], [9.385, 8.448, 9.719], [9.814, 7.784, 15.176], [6.162, 6.515, 10.111], [9.702, 10.035, 16.426], [10.034, 4.662, 10.334], [4.607, 1.797, 12.038], [1.498, 8.148, 5.151], [10.365, 4.466, 8.738], [10.234, 1.775, 11.68], [6.758, 9.815, 5.52], [2.825, 8.132, 7.361], [5.984, 3.337, 9.636], [8.307, 6.558, 8.031], [2.994, 7.885, 5.754], [3.911, 8.383, 9.699], [2.866, 0.409, 9.749], [4.956, 5.738, 11.003], [8.932, 0.849, 6.57], [0.79, 9.0, 11.457], [9.318, 9.075, 5.252], [3.603, 5.219, 6.831], [0.397, 2.699, 6.823], [4.455, 2.186, 7.218], [5.073, 0.924, 6.381], [4.967, 4.166, 10.571], [0.689, 5.591, 11.035], [5.297, 2.321, 8.617], [10.45, 8.149, 7.36], [1.056, 3.74, 7.931], [5.264, 5.878, 12.57], [9.045, 8.014, 8.19], [8.076, 9.159, 7.612], [1.079, 5.338, 22.682], [0.506, 1.21, 17.805], [8.075, 5.338, 22.679], [0.734, 7.112, 16.481], [4.175, 3.84, 14.43], [6.28, 8.318, 18.184], [8.755, 9.314, 12.097], [6.322, 1.208, 18.786], [8.068, 2.528, 22.738], [1.074, 0.087, 22.688], [-0.674, 1.379, 22.316], [-0.67, 0.126, 20.733], [1.23, 0.145, 15.874], [8.082, 9.217, 21.219], [8.08, 0.089, 22.69], [-0.675, 2.852, 20.93], [2.827, 6.627, 22.314], [8.054, 9.892, 14.495], [4.569, 4.245, 19.123], [4.577, 7.777, 22.742], [6.376, 5.006, 18.381], [4.572, 0.087, 22.675], [2.588, 1.964, 18.613], [6.335, 0.12, 20.732], [1.078, 3.965, 21.211], [8.293, 4.144, 19.128], [-0.638, 4.897, 14.877], [1.139, 9.433, 19.111], [5.604, 3.133, 15.724], [6.246, -0.051, 17.329], [8.072, 3.963, 21.213], [6.313, 5.374, 20.732], [-0.768, 2.731, 18.484], [3.472, 5.414, 17.894], [2.779, 3.441, 17.238], [4.57, 3.967, 21.215], [1.079, 2.53, 22.739], [1.797, 8.772, 16.357], [1.077, 7.78, 22.74], [1.046, 3.321, 19.198], [2.779, 0.384, 17.232], [4.687, 9.219, 19.165], [6.332, 8.098, 20.93], [6.382, 2.907, 17.603], [4.572, 5.335, 22.693], [7.964, 9.271, 19.121], [2.815, 0.118, 20.727], [4.576, 8.532, 16.755], [4.578, 9.209, 21.211], [4.57, 2.528, 22.739], [0.234, 5.3, 17.486], [2.828, 8.094, 20.922], [4.954, 1.342, 15.06], [2.822, 1.378, 22.308], [2.966, 8.938, 18.132], [2.824, 2.842, 20.914], [8.484, 1.27, 18.799], [6.326, 6.627, 22.316], [-0.67, 8.098, 20.92], [-0.668, 5.375, 20.727], [6.32, 2.848, 20.92], [-0.73, 9.998, 18.543], [-0.67, 6.631, 22.31], [1.079, 9.216, 21.213], [2.831, 5.371, 20.73], [9.314, 6.084, 18.705], [4.804, 8.095, 14.139], [2.294, 7.029, 18.139], [6.323, 1.381, 22.31], [8.082, 7.777, 22.742], [1.636, 1.943, 14.998], [-0.527, 7.815, 17.946], [6.802, 0.536, 12.63], [5.072, 6.626, 18.384], [1.586, 9.799, 13.962], [8.056, 5.33, 16.906], [1.098, 3.92, 15.748], [3.034, 2.503, 13.176], [5.514, 9.774, 15.312], [2.314, 5.827, 15.821], [5.071, 5.003, 16.54], [9.45, 3.09, 16.521], [4.166, 6.165, 14.348], [4.432, 1.596, 19.075]]}, "run_times": ["melt and quench of 2 cells with the learned potential PET-MAD, 64 runs (156 atoms): 2,606 to 5,207 s each on 4 vCPUs (AMD EPYC, Intel Xeon).", "r²SCAN relaxation, 128 runs (156 atoms): 310 to 4,120 s each on 16 vCPUs (AMD EPYC, Intel Xeon).", "HSE06 single point, 4 runs (156 atoms): 414 to 1,351 s each on 16 vCPUs (AMD EPYC)."]}